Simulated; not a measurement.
{"material": "amorphous Al₁O₁.₀₉N₀.₂₇ on monolayer WS₂", "family": "amorphous insulators on monolayer channels", "design": {"channel": "WS2", "host": "Al", "guest": null, "share": 0.4, "nitrogen": 0.2}, "what": "one periodic stack of amorphous Al₁O₁.₀₉N₀.₂₇ and monolayer WS₂, with two interfaces", "formula": "Al59W12H8N17O67S24", "method": "A stack is periodic, with one perfect trigonal prismatic sheet of 12 formula units between the two faces of a film of the insulator. The film was melted and quenched alone by the learned potential PET-MAD, with every mass set to 25 u, and four hydrogens on each face, which extra anions balance (two H₂O in an oxide). Restraints kept it within 21 Å, the anions apart, and each hydrogen on an anion near its face. That potential, with D3's dispersion, laid the sheet on the film and set the stack's height. Then r²SCAN+rVV10 relaxed its atoms for up to about eight steps at Γ, and r²SCAN at one other k-point lined up the sheet and the film's middle by the potentials at their atoms. The insulator's edges are medians over 6 cells of the glass alone, which PET-MAD quenched and r²SCAN relaxed. They are from PBE0 with 1/ε∞ of exact exchange, in one snapshot of PET-MAD's zero-point and 300 K vibrations. The sheet is cut from the 2H crystal, as r²SCAN+rVV10 relaxes that. Its edges are the free sheet's in HSE06, each moved as spin–orbit coupling moves r²SCAN's. The code is our DFT code, but for the crystal, the spin–orbit shifts and the glass's ε∞, which are VASP's.", "check_against_measurements": {"summary": "This method failed its check, against 20 barriers for holes by photoemission on MoS₂ and WS₂ of one or more layers. A change of insulator was 1.31 eV off (root mean square), where 0.5 was allowed and predicting no change gives 1.28. The values were 1.0 eV off, and the worst, one each of TiO₂ and ZnO, 2.5 eV. Three changes of channel on silica were 0.95 eV off, against 0.57. Six conduction edges by internal photoemission were from 0.4 eV too low to 1.4 eV too high. These figures are from before hydrogen was tethered to the anions in the melt. The channel's gap, which the barrier for electrons subtracts, is unchecked, as are the density, the permittivity and the bonds.", "properties": {}}, "caveats": ["The barriers rest on the dipoles of the film's faces, which the potential and the assumed amount of hydrogen set, and the standard errors leave that out. The potential feels no long-range field, and nothing keeps a film unpolarised. So a stack's barriers are for the film's middle, between faces whose own can differ by 2 eV. An insulator that is grown on a sheet may meet it quite differently, and its screening of the sheet's gap isn't included.", "A stack has a gap if r²SCAN gives it over 0.3 eV at its one k-point. The others are averaged in, and the mean is unsound if they are the majority.", "By our own rule, a cell is partly crystallised if its cations' strongest Bragg peak is over half a perfect crystal's. Glassy ones have 0.15 to 0.4 of it, and some lie between.", "The hybrid's gaps of these glasses can miss those of real films by about 2 eV either way. Silica's is 9.9 eV against a measured 8.9 (Afanas'ev and Stesmans, 2000).", "The quick quench leaves defects in some films, such as molecules of water, or silicon with under four anions."], "against_photoemission": "This very pair wasn't compared. In the check's Al₂O₃ on monolayer WS₂, the barrier for holes is 0.32 eV above one group's measured value. Nitrogen moves the valence edge, and this design may miss by another amount.", "this_stack": {"electron_barrier_ev": 0.94, "hole_barrier_ev": 2.899, "r2scan_gap_at_one_k_point_ev": 1.772}, "mean_of_all_stacks": {"electron_barrier_ev": 1.687, "hole_barrier_ev": 2.151, "percent_with_a_gap": 100.0}, "partly_crystallised": false, "strongest_bragg_peak_of_the_cations": 0.166, "closest_pair_across_without_hydrogen": {"atoms": "S–O", "angstrom": 2.95}, "hydrogens_on_no_anion": 0, "oxygens_with_two_or_more_hydrogens": 0, "quench_ps": 14.1, "structure_from_learned_potential": {"lattice_angstrom": [[10.97, 0.0, 0.0], [-5.485, 9.5, 0.0], [0.0, 0.0, 24.568]], "sites_fractional": [["W", 0.1712, 0.6779, 0.063], ["S", 0.8382, 0.3446, 0.9998], ["S", 0.8387, 0.3456, 0.1273], ["W", 0.3387, 0.0112, 0.0639], ["S", 0.0047, 0.6786, 0.9998], ["S", 0.0055, 0.6779, 0.1271], ["W", 0.1721, 0.1789, 0.064], ["S", 0.8369, 0.8453, 0.0014], ["S", 0.8381, 0.8456, 0.1278], ["W", 0.3382, 0.5108, 0.0632], ["S", 0.0051, 0.1775, 0.0002], ["S", 0.0052, 0.1787, 0.1277], ["W", 0.5047, 0.8454, 0.0628], ["S", 0.171, 0.5102, 1.0], ["S", 0.1721, 0.512, 0.1268], ["W", 0.5047, 0.345, 0.0637], ["S", 0.1727, 0.0121, 0.0011], ["S", 0.1719, 0.0117, 0.1276], ["W", 0.6713, 0.678, 0.0642], ["S", 0.3385, 0.3448, 0.9998], ["S", 0.3388, 0.3462, 0.1275], ["W", 0.8384, 0.0125, 0.0642], ["S", 0.506, 0.678, 0.0004], ["S", 0.5035, 0.6796, 0.1261], ["W", 0.6719, 0.1789, 0.064], ["S", 0.3379, 0.8444, 0.9996], ["S", 0.3378, 0.8438, 0.1268], ["W", 0.8383, 0.5115, 0.0635], ["S", 0.505, 0.1779, 0.0003], ["S", 0.5046, 0.1785, 0.1275], ["W", 0.0047, 0.8445, 0.0642], ["S", 0.6714, 0.512, 0.9999], ["S", 0.6717, 0.5114, 0.1273], ["W", 0.0043, 0.3441, 0.0636], ["S", 0.6723, 0.013, 0.0003], ["S", 0.6706, 0.0111, 0.1273], ["Al", 0.8499, 0.9408, 0.8748], ["N", 0.5049, 0.8287, 0.8016], ["Al", 0.6266, 0.7463, 0.2805], ["Al", 0.4285, 0.1455, 0.3241], ["O", 0.8434, 0.977, 0.5062], ["Al", 0.2263, 0.2642, 0.8199], ["O", 0.1286, 0.4645, 0.4933], ["O", 0.5148, 0.0533, 0.652], ["Al", 0.385, 0.6213, 0.3794], ["Al", 0.8855, 0.3855, 0.728], ["O", 0.8193, 0.7656, 0.4656], ["O", 0.488, 0.4326, 0.5445], ["O", 0.2367, 0.3475, 0.2703], ["O", 0.2236, 0.5832, 0.8023], ["O", 0.5407, 0.7575, 0.342], ["N", 0.5967, 0.2459, 0.5538], ["Al", 0.7986, 0.8044, 0.5352], ["O", 0.3544, 0.6475, 0.9025], ["O", 0.9092, 0.054, 0.7057], ["Al", 0.5995, 0.6773, 0.6964], ["O", 0.1224, 0.6948, 0.5286], ["O", 0.6677, 0.8674, 0.8911], ["O", 0.449, 0.0835, 0.2638], ["Al", 0.3473, 0.1296, 0.7805], ["O", 0.7348, 0.6078, 0.3654], ["O", 0.5858, 0.841, 0.669], ["O", 0.413, 0.573, 0.7161], ["O", 0.2684, 0.2779, 0.4772], ["Al", 0.5314, 0.096, 0.5025], ["Al", 0.0556, 0.5874, 0.8152], ["O", 0.8696, 0.4936, 0.5109], ["O", 0.8027, 0.9132, 0.8029], ["O", 0.2205, 0.8686, 0.3769], ["O", 0.3551, 0.7075, 0.5158], ["O", 0.0222, 0.4457, 0.8624], ["Al", 0.6688, 0.2428, 0.8106], ["Al", 0.4991, 0.5784, 0.5798], ["Al", 0.633, 0.4219, 0.371], ["N", 0.6047, 0.4312, 0.4467], ["O", 0.0054, 0.1166, 0.3228], ["O", 0.178, 0.3381, 0.8719], ["Al", 0.4266, 0.8596, 0.6576], ["O", 0.0712, 0.7284, 0.8501], ["Al", 0.4248, 0.9322, 0.7766], ["O", 0.6332, 0.5454, 0.7327], ["O", 0.8735, 0.1117, 0.8675], ["Al", 0.3564, 0.6781, 0.7556], ["Al", 0.1071, 0.2951, 0.4861], ["O", 0.7496, 0.0976, 0.3666], ["Al", 0.2422, 0.095, 0.4991], ["Al", 0.1458, 0.9753, 0.38], ["N", 0.7939, 0.1298, 0.6108], ["O", 0.5272, 0.9724, 0.5495], ["O", 0.304, 0.7689, 0.6051], ["O", 0.7238, 0.3398, 0.6942], ["Al", 0.2089, 0.0849, 0.6494], ["O", 0.099, 0.0017, 0.4483], ["O", 0.8006, 0.7679, 0.2799], ["O", 0.0296, 0.494, 0.594], ["O", 0.0254, 0.566, 0.4082], ["N", 0.4956, 0.3249, 0.6592], ["Al", 0.3743, 0.909, 0.4178], ["Al", 0.6265, 0.1162, 0.5954], ["O", 0.5543, 0.9059, 0.4406], ["Al", 0.6834, 0.4802, 0.673], ["Al", 0.9205, 0.4591, 0.3514], ["O", 0.2959, 0.0664, 0.7072], ["Al", 0.0393, 0.5562, 0.4778], ["Al", 0.5365, 0.1941, 0.6964], ["Al", 0.8912, 0.0767, 0.5646], ["O", 0.0819, 0.8955, 0.6575], ["O", 0.0794, 0.2495, 0.7804], ["Al", 0.769, 0.9673, 0.6572], ["N", 0.9856, 0.896, 0.8895], ["Al", 0.889, 0.9413, 0.3145], ["Al", 0.1108, 0.8974, 0.8319], ["O", 0.9853, 0.3338, 0.6841], ["Al", 0.4684, 0.2847, 0.5858], ["Al", 0.6774, 0.9718, 0.8312], ["Al", 0.9398, 0.1879, 0.3674], ["Al", 0.3248, 0.8448, 0.5384], ["O", 0.4849, 0.0704, 0.3768], ["N", 0.4975, 0.6095, 0.44], ["N", 0.5486, 0.5796, 0.8477], ["Al", 0.1787, 0.8762, 0.7228], ["O", 0.4854, 0.3338, 0.3285], ["O", 0.2633, 0.1286, 0.3458], ["Al", 0.2127, 0.5124, 0.8708], ["O", 0.6091, 0.7308, 0.5398], ["Al", 0.511, 0.7529, 0.4841], ["Al", 0.3837, 0.3789, 0.7059], ["O", 0.631, 0.1018, 0.8595], ["O", 0.002, 0.3572, 0.3381], ["Al", 0.883, 0.6997, 0.3221], ["O", 0.7345, 0.9398, 0.2767], ["Al", 0.9585, 0.315, 0.6121], ["N", 0.7388, 0.3482, 0.3554], ["Al", 0.0511, 0.229, 0.7109], ["O", 0.3085, 0.4948, 0.5872], ["Al", 0.6795, 0.6311, 0.431], ["O", 0.2704, 0.934, 0.7954], ["Al", 0.6951, 0.3673, 0.4941], ["Al", 0.9009, 0.7831, 0.6369], ["Al", 0.1648, 0.6888, 0.361], ["N", 0.5145, 0.594, 0.2437], ["Al", 0.6506, 0.9134, 0.3808], ["N", 0.3187, 0.8094, 0.7184], ["Al", 0.4443, 0.4296, 0.4725], ["N", 0.3835, 0.3186, 0.7757], ["O", 0.6055, 0.6, 0.6343], ["O", 0.9893, 0.6227, 0.3158], ["N", 0.3431, 0.9905, 0.4846], ["O", 0.9965, 0.8727, 0.3432], ["Al", 0.9483, 0.6039, 0.5734], ["O", 0.8531, 0.5936, 0.6403], ["N", 0.2706, 0.1539, 0.5758], ["O", 0.9791, 0.5536, 0.7515], ["O", 0.6637, 0.3906, 0.8252], ["O", 0.8532, 0.92, 0.6035], ["Al", 0.3095, 0.3066, 0.3253], ["O", 0.9094, 0.7479, 0.5644], ["O", 0.6751, 0.2091, 0.4605], ["Al", 0.9779, 0.2751, 0.8351], ["Al", 0.2126, 0.5857, 0.5622], ["Al", 0.9173, 0.9643, 0.4446], ["Al", 0.5087, 0.7162, 0.8647], ["O", 0.807, 0.9085, 0.3856], ["O", 0.793, 0.7976, 0.694], ["O", 0.8364, 0.2678, 0.7865], ["O", 0.0341, 0.8801, 0.7631], ["O", 0.2402, 0.6112, 0.3188], ["O", 0.3128, 0.724, 0.408], ["Al", 0.2183, 0.2989, 0.5955], ["O", 0.2098, 0.0977, 0.8319], ["Al", 0.5685, 0.4654, 0.8001], ["N", 0.5194, 0.1279, 0.7667], ["Al", 0.1758, 0.4327, 0.3112], ["O", 0.9901, 0.178, 0.4355], ["N", 0.2025, 0.254, 0.6695], ["N", 0.051, 0.2453, 0.5612], ["Al", 0.8971, 0.9111, 0.7474], ["Al", 0.6671, 0.1869, 0.3897], ["O", 0.2896, 0.4304, 0.368], ["H", 0.4529, 0.1231, 0.2286], ["H", 0.4084, 0.5338, 0.2428], ["H", 0.7128, 0.0141, 0.2734], ["H", 0.5556, 0.5543, 0.217], ["H", 0.6751, 0.1245, 0.8951], ["H", 0.05, 0.9569, 0.9202], ["H", 0.946, 0.7948, 0.9026], ["H", 0.5498, 0.5365, 0.8844]]}, "structure_after_r2scan": {"lattice_angstrom": [[10.97, 0.0, 0.0], [-5.485, 9.5, 0.0], [0.0, 0.0, 24.568]], "sites_fractional": [["W", 0.1775, 0.7311, 0.0694], ["S", 0.8444, 0.3978, 0.0054], ["S", 0.8438, 0.3979, 0.1335], ["W", 0.3438, 0.0639, 0.0692], ["S", 0.0108, 0.7307, 0.0057], ["S", 0.0107, 0.7311, 0.1334], ["W", 0.1773, 0.2316, 0.0694], ["S", 0.8431, 0.8986, 0.0061], ["S", 0.8443, 0.8985, 0.1335], ["W", 0.3443, 0.5648, 0.0695], ["S", 0.011, 0.2319, 0.0056], ["S", 0.011, 0.2312, 0.1338], ["W", 0.5107, 0.8982, 0.0689], ["S", 0.1766, 0.5637, 0.0059], ["S", 0.1775, 0.5647, 0.1336], ["W", 0.5102, 0.3979, 0.0693], ["S", 0.1775, 0.0649, 0.0056], ["S", 0.1775, 0.0646, 0.1333], ["W", 0.6769, 0.7315, 0.0698], ["S", 0.344, 0.3985, 0.0053], ["S", 0.3437, 0.3976, 0.1331], ["W", 0.8444, 0.0657, 0.0696], ["S", 0.511, 0.7309, 0.0059], ["S", 0.5106, 0.7329, 0.1332], ["W", 0.6775, 0.2316, 0.0694], ["S", 0.3436, 0.8973, 0.005], ["S", 0.3442, 0.8977, 0.1331], ["W", 0.8442, 0.5642, 0.0693], ["S", 0.5106, 0.2312, 0.0054], ["S", 0.5101, 0.2308, 0.1332], ["W", 0.0107, 0.8978, 0.0695], ["S", 0.6773, 0.565, 0.0055], ["S", 0.6779, 0.5643, 0.1329], ["W", 0.0105, 0.3976, 0.0698], ["S", 0.6781, 0.0655, 0.0053], ["S", 0.677, 0.0647, 0.1333], ["Al", 0.8529, 0.945, 0.8769], ["N", 0.4964, 0.8063, 0.7985], ["Al", 0.6237, 0.7348, 0.2783], ["Al", 0.4263, 0.1307, 0.3221], ["O", 0.8487, 0.9657, 0.5055], ["Al", 0.2288, 0.253, 0.8194], ["O", 0.1255, 0.452, 0.4917], ["O", 0.5102, 0.0398, 0.65], ["Al", 0.3834, 0.6095, 0.3763], ["Al", 0.8852, 0.3742, 0.7277], ["O", 0.816, 0.7516, 0.4641], ["O", 0.4855, 0.4202, 0.5431], ["O", 0.2321, 0.3319, 0.2679], ["O", 0.219, 0.5696, 0.8007], ["O", 0.5396, 0.7483, 0.34], ["N", 0.5948, 0.2329, 0.5518], ["Al", 0.796, 0.7912, 0.5337], ["O", 0.3557, 0.6364, 0.9021], ["O", 0.9085, 0.044, 0.7036], ["Al", 0.597, 0.6629, 0.6955], ["O", 0.1198, 0.6826, 0.527], ["O", 0.6665, 0.8572, 0.8882], ["O", 0.4492, 0.0654, 0.2629], ["Al", 0.3469, 0.1156, 0.7803], ["O", 0.7336, 0.5946, 0.3636], ["O", 0.5819, 0.8286, 0.6681], ["O", 0.4099, 0.5573, 0.7141], ["O", 0.2652, 0.2647, 0.4759], ["Al", 0.531, 0.0828, 0.5004], ["Al", 0.0523, 0.5754, 0.8151], ["O", 0.867, 0.4817, 0.5094], ["O", 0.8094, 0.9231, 0.8027], ["O", 0.219, 0.857, 0.3743], ["O", 0.3518, 0.6952, 0.5137], ["O", 0.0239, 0.4369, 0.863], ["Al", 0.6706, 0.2264, 0.8089], ["Al", 0.498, 0.5667, 0.5785], ["Al", 0.6313, 0.4085, 0.3686], ["N", 0.6006, 0.417, 0.4445], ["O", 0.0029, 0.1023, 0.3211], ["O", 0.1863, 0.3334, 0.8702], ["Al", 0.4226, 0.8462, 0.6564], ["O", 0.0696, 0.7176, 0.8495], ["Al", 0.4184, 0.9141, 0.7746], ["O", 0.6328, 0.5323, 0.7314], ["O", 0.8961, 0.1185, 0.8777], ["Al", 0.3501, 0.6606, 0.7532], ["Al", 0.1036, 0.2825, 0.4846], ["O", 0.7481, 0.0844, 0.3647], ["Al", 0.2397, 0.0814, 0.4974], ["Al", 0.1433, 0.9632, 0.377], ["N", 0.7928, 0.1182, 0.61], ["O", 0.5258, 0.9601, 0.5479], ["O", 0.3016, 0.7566, 0.6033], ["O", 0.7219, 0.3256, 0.6939], ["Al", 0.2061, 0.0716, 0.6485], ["O", 0.0973, 0.9885, 0.4456], ["O", 0.7964, 0.7528, 0.2779], ["O", 0.028, 0.4824, 0.5927], ["O", 0.0255, 0.5547, 0.4065], ["N", 0.4944, 0.3122, 0.6578], ["Al", 0.372, 0.8969, 0.4159], ["Al", 0.6245, 0.1033, 0.5941], ["O", 0.554, 0.8942, 0.4396], ["Al", 0.6822, 0.4662, 0.6723], ["Al", 0.9203, 0.4473, 0.3498], ["O", 0.2941, 0.0535, 0.7063], ["Al", 0.0372, 0.5447, 0.4763], ["Al", 0.5328, 0.1794, 0.6955], ["Al", 0.8899, 0.0638, 0.5641], ["O", 0.0779, 0.8825, 0.6568], ["O", 0.0798, 0.2357, 0.7802], ["Al", 0.7654, 0.9545, 0.6566], ["N", 0.9805, 0.8854, 0.8892], ["Al", 0.8864, 0.9277, 0.3118], ["Al", 0.1076, 0.8864, 0.8318], ["O", 0.9855, 0.3242, 0.6834], ["Al", 0.4662, 0.2713, 0.5842], ["Al", 0.6631, 0.9439, 0.8258], ["Al", 0.9386, 0.1752, 0.3654], ["Al", 0.3234, 0.8332, 0.5368], ["O", 0.4835, 0.0582, 0.3753], ["N", 0.4945, 0.5963, 0.4377], ["N", 0.5517, 0.5667, 0.8461], ["Al", 0.1744, 0.8631, 0.7222], ["O", 0.4849, 0.3195, 0.3255], ["O", 0.2619, 0.116, 0.343], ["Al", 0.2143, 0.5039, 0.8697], ["O", 0.6062, 0.7183, 0.5378], ["Al", 0.5072, 0.739, 0.4821], ["Al", 0.3806, 0.3636, 0.7045], ["O", 0.6416, 0.0854, 0.8561], ["O", 0.0015, 0.3452, 0.3367], ["Al", 0.8812, 0.6865, 0.3196], ["O", 0.7329, 0.9267, 0.273], ["Al", 0.9573, 0.3038, 0.6114], ["N", 0.7384, 0.3358, 0.3538], ["Al", 0.0503, 0.2183, 0.7106], ["O", 0.3072, 0.4836, 0.5858], ["Al", 0.6765, 0.6178, 0.4288], ["O", 0.2669, 0.9203, 0.794], ["Al", 0.6926, 0.355, 0.4921], ["Al", 0.8958, 0.7697, 0.6363], ["Al", 0.1644, 0.6773, 0.3588], ["N", 0.5085, 0.5766, 0.2453], ["Al", 0.6494, 0.9013, 0.3796], ["N", 0.312, 0.7931, 0.7167], ["Al", 0.4412, 0.4168, 0.4707], ["N", 0.3845, 0.3046, 0.7743], ["O", 0.6066, 0.5901, 0.6326], ["O", 0.9885, 0.6102, 0.3137], ["N", 0.3415, 0.9782, 0.4828], ["O", 0.9943, 0.8594, 0.3403], ["Al", 0.9469, 0.5924, 0.5722], ["O", 0.8506, 0.5807, 0.6393], ["N", 0.2676, 0.1403, 0.5744], ["O", 0.9755, 0.5425, 0.7514], ["O", 0.6614, 0.3723, 0.8234], ["O", 0.8471, 0.9049, 0.6028], ["Al", 0.3094, 0.2943, 0.3222], ["O", 0.9065, 0.7351, 0.5635], ["O", 0.6745, 0.1971, 0.4586], ["Al", 0.9838, 0.2667, 0.8367], ["Al", 0.2105, 0.574, 0.5606], ["Al", 0.9151, 0.9497, 0.4427], ["Al", 0.5086, 0.6995, 0.8649], ["O", 0.805, 0.8948, 0.3837], ["O", 0.7894, 0.7874, 0.6944], ["O", 0.8409, 0.2576, 0.7858], ["O", 0.031, 0.8708, 0.7628], ["O", 0.2405, 0.5987, 0.3173], ["O", 0.3125, 0.713, 0.4058], ["Al", 0.2162, 0.2868, 0.5941], ["O", 0.2111, 0.0861, 0.8321], ["Al", 0.5688, 0.4504, 0.7988], ["N", 0.5187, 0.1104, 0.7655], ["Al", 0.1745, 0.4199, 0.3089], ["O", 0.9874, 0.1659, 0.4337], ["N", 0.2003, 0.2409, 0.6682], ["N", 0.0488, 0.2339, 0.5599], ["Al", 0.8957, 0.9042, 0.747], ["Al", 0.6662, 0.174, 0.3877], ["O", 0.2903, 0.4181, 0.3651], ["H", 0.4482, 0.1016, 0.2274], ["H", 0.4026, 0.5204, 0.2414], ["H", 0.7105, 0.0006, 0.269], ["H", 0.5495, 0.5281, 0.2231], ["H", 0.701, 0.1097, 0.8883], ["H", 0.0468, 0.9445, 0.9199], ["H", 0.9367, 0.7832, 0.9016], ["H", 0.5588, 0.5267, 0.883]]}, "definitions": "The barrier for holes is the channel's valence edge less the insulator's, and that for electrons is the insulator's conduction edge less the channel's. By our own rule, the glass's valence edge passes over one filled level for every 20 anions, which in oxides usually puts it 0.2 to 0.7 eV under the highest, and with nitrogen can put it further. Its conduction edge passes over up to as many empty levels that are spread over fewer than ten atoms.", "run_times": ["r²SCAN and HSE06 on the channel in our DFT code, 2 runs (3 to 12 atoms): 22 to 28 s each on 16 vCPUs (AMD EPYC, Intel Xeon).", "melt, quench and vibrations of the glass with PET-MAD, 6 runs (130 atoms): 1,934 to 3,005 s each on 4 vCPUs (AMD EPYC).", "r²SCAN relaxation of the glass in our DFT code, 6 runs (130 atoms): 76 to 394 s each on 16 vCPUs (AMD EPYC, Intel Xeon).", "levels of the glass in our DFT code, once with HSE06 and twice with dielectric-dependent PBE0, 6 runs (130 atoms): 138 to 437 s each on 16 vCPUs (AMD EPYC, Intel Xeon).", "melt and quench of the film with PET-MAD, 16 runs (151 atoms): 1,506 to 2,755 s each on 4 vCPUs (AMD EPYC, Intel Xeon).", "relaxation of the sheet on the film with PET-MAD and D3, 16 runs (187 atoms): 468 to 978 s each on 4 vCPUs (AMD EPYC, Intel Xeon).", "r²SCAN+rVV10 relaxation of the stack in our DFT code, 16 runs (187 atoms): 49 to 110 s each on 16 vCPUs (AMD EPYC, Intel Xeon)."]}